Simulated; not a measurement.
{"title": "A matched pair for the selective deposition of Mo: MoO₂Cl₂, with Hacac as the inhibitor, on Mo(110) and on ZrO₂", "precursor": "MoO₂Cl₂ [dichlorodioxomolybdenum]", "inhibitor": "Hacac [acetylacetone (enol)]", "co-reactant": "H₂ [hydrogen]", "series": ["Selective deposition: MoO₂Cl₂ [dichlorodioxomolybdenum], after each inhibitor, on two surfaces. The first is bare Mo(110), and the second is hydroxylated monoclinic ZrO₂(-111), with 4.5 bridging OH per nm²", "Selective deposition: MoO₂Cl₂ [dichlorodioxomolybdenum], after Hacac [acetylacetone (enol)], on two surfaces. The first is bare Mo(110), and the second is each member in turn"], "method": "Plane-wave PAW DFT, on periodic slabs. Learned potentials quenched any glass and proposed the poses and paths, and r²SCAN+rVV10 refined the lowest, so it gives the structures, bond lengths and charges. The other functionals' energies are single points on those structures, with hybrids only where the slab has a gap. A lower pose or path may exist, and only a few sorts of first reaction were searched. On a layer those were up to three sorts at what is left of the surface, and one attack on the inhibitor.", "known_errors": "Such calculations failed our test of whether they predict a measured selectivity. A kinetic rule, which we fixed beforehand, turned their energies into a call of growth on one surface, on the other, or with no selectivity. It was right for 22 of 50 published cases (44%), where always saying “no selectivity” is right for 25. Of the 25 selective cases it got 6 and had 3 backwards, and it called 9 of the other 25 selective. Where all the functionals agreed it was right for 19 of 38. On 24 further cases it got 11, as does that same guess. This tests the slabs, the energies and that rule together, and says nothing of any one energy's accuracy. The simpler comparisons of rates that are given here weren't tested themselves, and neither they nor the methods' agreement should be read as a forecast of whether or where a film grows. Each surface is one small, ideal patch, which is taken to stay as it is. A rate is that of the most reactive site that was found, however scarce, so a face with few such sites can seem as reactive as one with many. Steps, grain boundaries, dirt, later reactions, the precursor's decomposition in the gas and the growth of nuclei are left out, so a ratio of first steps' rates isn't a film's selectivity. This method's transition states missed our check against measurements: r²SCAN+rVV10 put 18 of 19, mostly of small molecules on silicon and metals, lower against the gas than experiments do, and was off by 0.38 eV on average (76% of their mean size, or 3.7 decades in a rate at 250 °C), and rev-vdW-DF2 by 0.30 eV (59%). A second check judged r²SCAN+rVV10's mean errors by pass marks that we fixed beforehand. Its measurements are mostly of small molecules, and its desorptions mostly of weakly bound ones, near 200 K. The 55 free-energy barriers to desorption from metals were 22% off, mostly too high, which passes, but is no better than guessing one value for all (rev-vdW-DF2 was 30% off, mostly too low, and misses). Without Au and Ag r²SCAN+rVV10's error is 32%, which would miss. The 31 on bare oxides and graphite were 18% off, which passes (rev-vdW-DF2 was 29% off, and misses). The 20 prefactors of desorption were 1.5 decades off, mostly too high, which only just passes, but is no better than guessing one value for all. The 16 free-energy barriers to a first reaction on metals were 26% off, mostly too low, which misses (rev-vdW-DF2 was 26% off, mostly too low, and misses). The 14 free-energy barriers to a layer's decomposition on metals were 51% off, mostly too high, which misses, and is no better than guessing one value for all (rev-vdW-DF2 was 50% off, and misses). The worst was four times too high, in a perfect layer that left its fragments no free site, and 3 more layers gave no value. The 10 chances that a precursor reacts at a collision were 4.2 decades off, too high in 8, which misses, and is no better than guessing one value for all (rev-vdW-DF2 was 4.0 decades off, too high in 8, and misses). About half of those references are our estimates from the dose that saturates a face, whereas the calculation is for its best site. The 12 chances that H₂ or CH₄ reacts at a collision with a metal were 1.6 decades off, too high in 12, which passes (rev-vdW-DF2 was 1.0 decades off, too high in 10, and passes). The 43 full layers' densities were 27% off, which misses. On metals the outcome was right for 42 of 43 molecules that react on heating, and 18 of 27 that leave whole, which misses. Another 5 of its slowest cases hadn't ended. No rate was checked for a precursor of Mo, Ru or Hf, on a native oxide, or for any precursor on a layer.", "definitions": "Energies are electronic ones, in eV, with no zero-point term. A binding energy, a top and a reaction energy count from the surface and the molecule apart, and are negative where they lie lower. A reaction's top is its highest saddle, or what stands in for one, and its products may lie higher still. Its barrier is that top above the whole molecule's bound state, as it's given. No barrier was searched between that state and the gas or a path's start, so the desorption barrier is taken as the binding's size. A reaction's values are those of the site where its path was followed, and its product may lie lower at another. A table of the fastest reaction's rates takes each method's own fastest at each temperature. But on a layer each reaction's way in from the gas was followed too, and gives the top where it's the harder step. A layer's loss counts from the intact layer, with any co-reactant apart. It's that of one of the better-held molecules, so a weaker one may go sooner, and the last ones later. A method that has no value for it is given r²SCAN+rVV10's in the fates. Those and the uptakes are a freshly dosed layer's, before any co-reactant. A star marks what is bound to the surface, and ·H a molecule or ligand that has taken up a hydrogen.", "rates": {"about": "Rates are by transition-state theory, from each named method's energies on r²SCAN+rVV10's structures, with a value for each temperature. The spread is the range of the methods' logarithms. rev-vdW-DF2 and optB88-vdW are close kin, so their agreement shows little. Gases are ideal, with their translation, rigid rotation, symmetry number and spin. Calculated vibrations are r²SCAN+rVV10's harmonic ones, of the whole molecule and of the surface's light atoms that it engages. A small imaginary one counts as real, and any under 50 cm⁻¹ is raised to that. Vibrations from the clean face are r²SCAN+rVV10's harmonic ones for the same sort of state without the inhibitor, so they leave out any entropy that crowding takes. Estimated vibrations come from a rule of ours, which turns a gas's rigid motions into soft vibrations and is fitted to calculated ones, so their prefactors are only typical ones. On 919 calculated states, most of them outside that fit, it misses the free energy's thermal part by 12% on average (about 13-fold in a rate at 280 °C), and by far more with bulky ligands, so it's shifted to match a like calculated state where there is one. Every site is taken to cover 0.2 nm², to match the calculated one, to ignore its neighbours and to trap each molecule that strikes it while it's empty. Desorption follows from that by detailed balance. “At once” marks a constant over kT/h, about 10¹³ s⁻¹, where this theory fails and no spread is given. A reaction's rate is how fast an unreacted site is converted for good, if that were its only reaction. A product can fall back until its by-product leaves, or until a further step uses it up, which is assumed to take a second. Only the time that a site spends unreacted is counted, so a rate can exceed that step's. A reaction with no barrier, whose product lies below the bound molecule, is taken straight from the gas, with no wait as that molecule, so its rate is an upper limit. A layer's group that leaves as a molecule counts as lost only once it's in the gas. An H atom that splits off an arriving molecule on a metal is assumed not to return. The rate includes the wait for a molecule, so it can't exceed the collisions, and methods that all reach that limit may still differ on the barrier. Tunnelling, other conformers and a weakly bound molecule's free gliding are left out, so the spread isn't the whole error. These are single steps on an ideal face, and not rates of growth.", "celsius": [250, 400, 550], "pressures_Pa": {"precursor": 10, "inhibitor": 100, "co-reactant": 100}}, "surfaces": {"Mo(110)": {"is": "bare Mo(110)", "work_function_eV": {"r²SCAN+rVV10": 4.74}}, "ZrO₂": {"is": "hydroxylated monoclinic ZrO₂(-111), with 4.5 bridging OH per nm²", "note": "Every OH bridges two Zr, whereas half of those on the like face of HfO₂ are terminal, so the two differ in their sites as well as their cation.", "slab's_band_edges_from_the_vacuum_eV": {"r²SCAN+rVV10": {"highest_filled": -6.52, "lowest_empty": -2.09}, "HSE06-D3(BJ)": {"highest_filled": -7.22, "lowest_empty": -1.67}}}}, "precursor_on_the_clean_surfaces": {"Mo(110)": {"cell": "1.12 nm², 64 atoms before the gas, 3×3 k-points and 540 eV", "doubts": ["Some of these results are doubtful; see the notes after them."], "whole_molecule": {"held_by": "4 bonds between its Mo and the face's Mo, 4 bonds between its O and the face's Mo and 5 bonds between its Cl and the face's Mo", "shortest_distances_Å": {"its Mo to the face's Mo": 2.39, "its O to the face's Mo": 1.91, "its Cl to the face's Mo": 2.51}, "its_most_stretched_bond": "Mo–Cl, by 27%", "bader_charge_of_the_bound_molecule_e": -2.42, "binding_energy_eV": {"r²SCAN+rVV10": -5.06, "rev-vdW-DF2": -4.54, "optB88-vdW": -4.52, "spread": "0.54 eV (11%)"}, "vibrations": "calculated", "desorption": {"log10_prefactor_per_second_at_400_C": 17.6, "log10_rate_constant_per_second": {"r²SCAN+rVV10": [-30.1, -19.5, -12.7], "rev-vdW-DF2": [-25.1, -15.5, -9.5], "optB88-vdW": [-24.9, -15.4, -9.4], "spread": [4.1, 3.3]}}}, "fastest_reaction_by_r²SCAN+rVV10_at_400_C": {"equation": "MoO₂Cl₂ → MoO₂Cl* + Cl*", "doubts": ["Some of these results are doubtful; see the notes after them."], "sort": "scission of its Mo–Cl bond", "bader_charge_of_the_gas's_atoms_at_its_end_e": -2.71, "vibrations": "calculated", "notes_on_the_results": {"doubts": ["No barrier was found on the path to its product, so its rate is an upper limit.", "Its reaction energy is that of a lower form of the product, to which no way was calculated."]}}, "other_reactions": [{"equation": "MoO₂Cl₂ → MoOCl* + O* + Cl*, in which further bonds part too", "doubts": ["Some of these results are doubtful; see the notes after them."], "notes_on_the_results": {"doubts": ["Another proposed path, which might be lower, came to nothing in DFT.", "One of its bonds parts where no saddle was located, so its saddle is that of another stage.", "Bonds other than its own changed too, and the energies include that."]}}], "notes_on_the_results": {"doubts": ["The bound molecule has a bond far longer than in the gas (Mo–Cl, by 27%), so it's only loosely called whole.", "The single point of the bound molecule has a force of 0.18 eV/Å, where the run that made its structure had 0.02. That run had no spin, and the single point has moments."]}}, "ZrO₂": {"cell": "1.33 nm², 126 atoms before the gas, 1×1 k-points and 540 eV", "doubts": ["Some of these results are doubtful; see the notes after them."], "whole_molecule": {"held_by": "2 bonds between its Mo and the face's O, 1 bond between its O and the face's Zr, 1 bond between its Cl and the face's Zr, 1 hydrogen bond between its O and the face's H and 1 hydrogen bond between its Cl and the face's H", "shortest_distances_Å": {"its Mo to the face's O": 2.0, "its O to the face's Zr": 2.25, "its Cl to the face's Zr": 2.89}, "its_most_stretched_bond": "Mo–Cl, by 14%", "bader_charge_of_the_bound_molecule_e": -0.31, "binding_energy_eV": {"r²SCAN+rVV10": -2.68, "rev-vdW-DF2": -2.22, "optB88-vdW": -2.38, "HSE06-D3(BJ)": -2.89, "ωB97M-V": -2.69, "spread": "0.67 eV (25%)"}, "vibrations": "calculated", "desorption": {"log10_prefactor_per_second_at_400_C": 17.7, "log10_rate_constant_per_second": {"r²SCAN+rVV10": [-6.8, -1.3, 2.1], "rev-vdW-DF2": [-2.5, 2.1, 4.9], "optB88-vdW": [-4.0, 0.9, 3.9], "HSE06-D3(BJ)": [-8.9, -2.9, 0.8], "ωB97M-V": [-6.9, -1.4, 2.1], "spread": [6.4, 5.0, 4.1]}}}, "fastest_reaction_by_r²SCAN+rVV10_at_400_C": {"equation": "O–H* + MoO₂Cl₂ → O–MoO₂Cl* + HCl", "doubts": ["Some of these results are doubtful; see the notes after them."], "sort": "exchange of its Cl with the face's O–H", "lengths_at_its_top_Å": {"O–H, parting": 0.98, "H–Cl, forming": 2.21, "Mo–O, forming": 2.03}, "reaction_energy_with_the_by_product_in_the_gas_eV": {"r²SCAN+rVV10": -1.97, "rev-vdW-DF2": -1.67, "optB88-vdW": -1.77, "HSE06-D3(BJ)": -2.13, "ωB97M-V": -1.94, "spread": "0.46 eV (23%)"}, "desorption_barrier_of_the_by_product_eV": {"r²SCAN+rVV10": 0.67, "rev-vdW-DF2": 0.58, "optB88-vdW": 0.64, "HSE06-D3(BJ)": 0.68, "ωB97M-V": 0.59, "spread": "0.10 eV (15%)"}, "vibrations": "calculated", "log10_prefactor_per_second_at_400_C": 12.3, "notes_on_the_results": {"doubts": ["One of its bonds parts where no saddle was located, so its saddle is that of another stage."]}}, "other_reactions": [{"equation": "MoO₂Cl₂ → MoO₂Cl* + Cl*", "notes_on_the_results": {"doubts": ["At 400 °C its product mostly falls back."]}}, {"equation": "O–H* + MoO₂Cl₂ → O–MoOCl₂(OH)*", "notes_on_the_results": {"doubts": ["At 400 °C its product mostly falls back."]}}], "notes_on_the_results": {"doubts": ["The face has rearranged under the bound molecule, in that 1 of its Zr–O bonds parted. The binding includes that, and no barrier to it was searched for."]}}}, "inhibitor_on_the_clean_surfaces": {"Mo(110)": {"cell": "1.12 nm², 64 atoms before the gas, 3×3 k-points and 540 eV", "whole_molecule": {"held_by": "2 bonds between its O and the face's Mo and 6 bonds between its C and the face's Mo", "shortest_distances_Å": {"its O to the face's Mo": 2.04, "its C to the face's Mo": 2.22}, "its_most_stretched_bond": "C–O, by 10%", "bader_charge_of_the_bound_molecule_e": -1.25, "binding_energy_eV": {"r²SCAN+rVV10": -2.92, "rev-vdW-DF2": -2.55, "optB88-vdW": -2.43, "spread": "0.49 eV (17%)"}, "vibrations": "calculated", "desorption": {"log10_prefactor_per_second_at_400_C": 20.0, "log10_rate_constant_per_second": {"r²SCAN+rVV10": [-8.1, -1.8, 2.1], "rev-vdW-DF2": [-4.5, 1.0, 4.4], "optB88-vdW": [-3.3, 1.9]}}}, "fastest_reaction_by_r²SCAN+rVV10_at_400_C": {"equation": "Hacac → C₅H₇O₂* + H*, by C–H scission", "doubts": ["Some of these results are doubtful; see the notes after them."], "sort": "scission of one of its C–H bonds", "lengths_at_its_top_Å": {"C–H, parting": 1.49}, "bader_charge_of_the_gas's_atoms_at_its_end_e": -1.76, "reaction_energy_eV": {"r²SCAN+rVV10": -3.53, "rev-vdW-DF2": -3.11, "optB88-vdW": -3.0, "spread": "0.53 eV (15%)"}, "vibrations": "calculated", "log10_prefactor_per_second_at_400_C": 13.3, "notes_on_the_results": {"doubts": ["Its reaction energy is that of a lower form of the product, to which no way was calculated."]}}, "other_reactions": [{"equation": "Hacac → acac* + H*, by O–H scission", "r²SCAN+rVV10": {"reaction_energy_eV": -3.8}}]}, "ZrO₂": {"cell": "1.33 nm², 126 atoms before the gas, 1×1 k-points and 540 eV", "whole_molecule": {"held_by": "2 bonds between its O and the face's Zr and 1 hydrogen bond between its H and the face's O", "shortest_distances_Å": {"its O to the face's Zr": 2.39}, "bader_charge_of_the_bound_molecule_e": 0.01, "binding_energy_eV": {"r²SCAN+rVV10": -1.27, "rev-vdW-DF2": -1.02, "optB88-vdW": -1.22, "HSE06-D3(BJ)": -1.25, "ωB97M-V": -1.34, "spread": "0.32 eV (25%)"}, "vibrations": "calculated", "desorption": {"log10_prefactor_per_second_at_400_C": 18.2, "log10_rate_constant_per_second": {"r²SCAN+rVV10": [7.2, 9.7, 11.2], "rev-vdW-DF2": [9.7, 11.6, 12.8], "optB88-vdW": [7.7, 10.1, 11.5], "HSE06-D3(BJ)": [7.4, 9.8, 11.3], "ωB97M-V": [6.6, 9.2, 10.8], "spread": [3.1, 2.4, 2.0]}}}, "fastest_reaction_by_r²SCAN+rVV10_at_400_C": {"equation": "OH* + Hacac → acac* + H₂O (one of its paths)", "sort": "condensation of its O–H with the face's O–H group", "lengths_at_its_top_Å": {"O–H, parting": 0.99, "H–O, forming": 2.07, "Zr–O, forming": 2.38}, "reaction_energy_with_the_by_product_in_the_gas_eV": {"r²SCAN+rVV10": -0.67, "rev-vdW-DF2": -0.53, "optB88-vdW": -0.72, "HSE06-D3(BJ)": -0.85, "ωB97M-V": -0.82, "spread": "0.32 eV (48%)"}, "desorption_barrier_of_the_by_product_eV": {"r²SCAN+rVV10": 0.63, "rev-vdW-DF2": 0.58, "optB88-vdW": 0.6, "HSE06-D3(BJ)": 0.59, "ωB97M-V": 0.53, "spread": "0.10 eV (16%)"}, "vibrations": "calculated and estimated", "log10_prefactor_per_second_at_400_C": 13.5}, "other_reactions": [{"equation": "Hacac → acac* + H*, by O–H scission", "doubts": ["Some of these results are doubtful; see the notes after them."], "r²SCAN+rVV10": {"reaction_energy_eV": -1.81}, "notes_on_the_results": {"doubts": ["At 400 °C its product mostly falls back.", "Its top is a saddle that a separate search of ours found, and wasn't converged again here."]}}, {"equation": "OH* + Hacac → acac* + H₂O (one of its paths)", "r²SCAN+rVV10": {"reaction_energy_with_the_by_product_in_the_gas_eV": -0.37}, "notes_on_the_results": {"doubts": ["No barrier was found."]}}]}}, "inhibitor_layers": {"Mo(110)": {"form": "a layer of C₅H₇O₂ from Hacac, held by C–Mo and O–Mo bonds (Hacac → C₅H₇O₂* + ½ H₂)", "height_Å": 4.3, "bonds_to_the_face": {"C–Mo": {"for_each_molecule": 4.0, "mean_Å": 2.37}, "O–Mo": {"for_each_molecule": 4.6, "mean_Å": 2.19}}, "share_of_the_face_hidden_from_above": 0.97, "widest_opening_from_above_Å": 0.9, "widest_opening_with_one_missing_Å": 2.8, "energy_of_adding_the_first_eV": {"r²SCAN+rVV10": -3.29, "rev-vdW-DF2": -3.01, "optB88-vdW": -2.99, "spread": "0.30 eV (9%)"}, "loss_by_H₂": {"equation": "C₅H₇O₂* + H₂ → Hacac + H*", "doubts": ["Some of these results are doubtful; see the notes after them."], "reaction_energy_with_the_by_product_in_the_gas_eV": {"r²SCAN+rVV10": 1.3, "rev-vdW-DF2": 1.06, "optB88-vdW": 1.21, "spread": "0.24 eV (18%)"}, "vibrations": "calculated", "log10_rate_per_molecule_per_second": {"rev-vdW-DF2": [-3.8, -2.2, -1.1], "optB88-vdW": [-4.4, -2.6]}, "notes_on_the_results": {"doubts": ["The layer is crowded, in that its weakest molecule gains 2.1 eV less than a lone one in r²SCAN+rVV10. Any one molecule's loss can relieve that, so a fast loss may only thin the layer."]}}}, "ZrO₂": {"form": "a layer of C₅H₇O₂ from Hacac, held by O–Zr bonds, in place of some of the face's OH (Hacac + OH* → C₅H₇O₂* + H₂O)", "molecules_in_the_cell": 4, "molecules_per_nm2": 3.0, "height_Å": 4.0, "bonds_to_the_face": {"O–Zr": {"for_each_molecule": 2.2, "mean_Å": 2.23}}, "share_of_the_face_hidden_from_above": 0.89, "widest_opening_from_above_Å": 1.4, "widest_opening_with_one_missing_Å": 3.7, "face's_protons_left_in_the_cell": {"O–H": 2}, "energy_of_adding_the_first_eV": {"r²SCAN+rVV10": -0.98, "rev-vdW-DF2": -0.8, "optB88-vdW": -0.98, "HSE06-D3(BJ)": -1.09, "ωB97M-V": -1.12, "spread": "0.32 eV (33%)"}, "loss_by_heat": {"equation": "C₅H₇O₂* + H* → Hacac", "doubts": ["The step C₅H₇O₂* + H* → Hacac uses up a cell's 2 remaining acidic H, so by itself it can take at most 2 of its 4 molecules, and only thins the layer.", "Some of these results are doubtful; see the notes after them."], "reaction_energy_with_the_by_product_in_the_gas_eV": {"r²SCAN+rVV10": 2.38, "rev-vdW-DF2": 1.96, "optB88-vdW": 2.29, "HSE06-D3(BJ)": 2.32, "ωB97M-V": 2.67, "spread": "0.71 eV (30%)"}, "vibrations": "calculated and estimated", "log10_rate_per_molecule_per_second": {"rev-vdW-DF2": [-10.8, -5.4, -1.9], "optB88-vdW": [-12.5, -6.7, -3.0], "HSE06-D3(BJ)": [-13.3, -7.3, -3.5], "ωB97M-V": [-16.3, -9.6, -5.4]}, "notes_on_the_results": {"doubts": ["A constrained structure stands in for its transition state, so its rate is rough.", "The layer is crowded, in that its weakest molecule gains 0.6 eV less than a lone one in r²SCAN+rVV10. Any one molecule's loss can relieve that, so a fast loss may only thin the layer."]}}, "loss_by_H₂": {"equation": "C₅H₇O₂* + H₂ → Hacac + H*", "doubts": ["Some of these results are doubtful; see the notes after them."], "reaction_energy_with_the_by_product_in_the_gas_eV": {"r²SCAN+rVV10": 2.74, "rev-vdW-DF2": 2.49, "optB88-vdW": 2.85, "HSE06-D3(BJ)": 2.66, "ωB97M-V": 2.87, "spread": "0.38 eV (14%)"}, "vibrations": "calculated", "log10_rate_per_molecule_per_second": {"r²SCAN+rVV10": [-18.1, -13.1, -10.0], "rev-vdW-DF2": [-17.6, -12.8, -9.7], "optB88-vdW": [-18.4, -13.2, -10.0], "HSE06-D3(BJ)": [-17.7, -12.8, -9.7], "ωB97M-V": [-18.7, -13.4, -10.2], "spread": [1.1, 0.6, 0.5]}, "notes_on_the_results": {"doubts": ["The layer is crowded, in that its weakest molecule gains 0.6 eV less than a lone one in r²SCAN+rVV10. Any one molecule's loss can relieve that, so a fast loss may only thin the layer."]}}}}, "precursor_on_a_full_layer": {"Mo(110)": {"cell": "1.54 nm², with 158 atoms in the slab and its layer, 2×2 k-points and a cutoff of 540 eV", "doubts": ["Some of these results are doubtful; see the notes after them."], "whole_molecule": {"held_by": "the charge that it has traded with the surface, with no bond or hydrogen bond, going by distances", "shortest_distances_Å": {"its O to an inhibitor's H": 2.43}, "height_of_its_Mo_above_the_undisturbed_layer's_highest_heavy_atom_Å": 2.1, "bader_charge_of_the_bound_molecule_e": -0.5, "binding_energy_eV": {"r²SCAN+rVV10": -0.79, "rev-vdW-DF2": -0.66, "optB88-vdW": -0.83, "spread": "0.17 eV (22%)"}, "vibrations": "estimated", "desorption": {"log10_prefactor_per_second_at_400_C": 16.4, "log10_rate_constant_per_second": {"r²SCAN+rVV10": [10.1, 11.6, 12.4], "rev-vdW-DF2": [11.4, 12.6, "at once"], "optB88-vdW": [9.8, 11.3, 12.2], "spread": [1.6, 1.3, null]}}}, "other_reactions": [{"equation": "MoO₂Cl₂ → MoO₂Cl* + Cl*", "doubts": ["Some of these results are doubtful; see the notes after them."], "r²SCAN+rVV10": {"reaction_energy_eV": 0.32}, "notes_on_the_results": {"doubts": ["At 400 °C its product mostly falls back.", "Its saddle wasn't followed down to the reactants and the products."]}}, {"equation": "[C₅H₇O₂]* + MoO₂Cl₂ → Cl* + [C₅H₇O₂]MoO₂Cl*, where the inhibitor's group is in square brackets", "doubts": ["Some of these results are doubtful; see the notes after them."], "r²SCAN+rVV10": {"reaction_energy_eV": -0.43}, "notes_on_the_results": {"doubts": ["At 400 °C its product mostly falls back.", "Its saddle wasn't followed down to the reactants and the products."]}}], "notes_on_the_results": {"doubts": ["The bound precursor is partly or wholly an ion, with no bond to the face or the layer. Such ions repel, so this binding holds only for about one to a cell, and doesn't show that they would fill the sites. No hybrid checked that transfer of charge, which semilocal functionals tend to overstate."]}}, "ZrO₂": {"cell": "1.33 nm², with 174 atoms in the slab and its layer, 1×1 k-points and a cutoff of 540 eV", "doubts": ["Some of these results are doubtful; see the notes after them."], "not_searched": ["The clean face's reaction O–H* + MoO₂Cl₂ → O–MoOCl₂(OH)* wasn't searched here.", "The clean face's reaction MoO₂Cl₂ → MoO₂Cl* + Cl* wasn't searched here."], "whole_molecule": {"held_by": "bonding of its Mo to the face's O and bonding of its O to the face's Zr", "shortest_distances_Å": {"its O to the face's Zr": 2.39, "its Mo to the face's O": 2.1}, "height_of_its_Mo_above_the_undisturbed_layer's_highest_heavy_atom_Å": -1.8, "bader_charge_of_the_bound_molecule_e": -0.21, "binding_energy_eV": {"r²SCAN+rVV10": -0.87, "rev-vdW-DF2": -0.46, "optB88-vdW": -0.72, "HSE06-D3(BJ)": -0.83, "ωB97M-V": -0.94, "spread": "0.48 eV (55%)"}, "vibrations": "estimated", "desorption": {"log10_prefactor_per_second_at_400_C": 18.6, "log10_rate_constant_per_second": {"r²SCAN+rVV10": [10.3, 12.2, "at once"], "rev-vdW-DF2": ["at once", "at once", "at once"], "optB88-vdW": [11.7, "at once", "at once"], "HSE06-D3(BJ)": [10.7, 12.5, "at once"], "ωB97M-V": [9.6, 11.6, 12.9]}}}, "fastest_reaction_by_r²SCAN+rVV10_at_400_C": {"equation": "O–H* + MoO₂Cl₂ → O–MoO₂Cl* + HCl", "sort": "exchange of its Cl with the face's O–H", "lengths_at_its_top_Å": {"O–H, parting": 1.52, "H–Cl, forming": 1.4, "Mo–O, forming": 1.92}, "reaction_energy_with_the_by_product_in_the_gas_eV": {"r²SCAN+rVV10": -0.06, "rev-vdW-DF2": 0.18, "optB88-vdW": 0.01, "HSE06-D3(BJ)": -0.08, "ωB97M-V": -0.12, "spread": "0.30 eV"}, "desorption_barrier_of_the_by_product_eV": {"r²SCAN+rVV10": 0.55, "rev-vdW-DF2": 0.46, "optB88-vdW": 0.5, "HSE06-D3(BJ)": 0.52, "ωB97M-V": 0.47, "spread": "0.09 eV (16%)"}, "vibrations": "calculated and from the clean face and estimated", "log10_prefactor_per_second_at_400_C": 13.2}, "other_reactions": [{"equation": "[C₅H₇O₂]* + MoO₂Cl₂ → Cl* + [C₅H₇O₂]MoO₂Cl*, where the inhibitor's group is in square brackets", "doubts": ["Some of these results are doubtful; see the notes after them."], "r²SCAN+rVV10": {"reaction_energy_eV": -0.52}, "notes_on_the_results": {"doubts": ["At 400 °C its product mostly falls back.", "Its saddle wasn't followed down to the reactants and the products.", "Other bonds changed too, or an inhibitor was pushed up, and the energies include that."]}}], "notes_on_the_results": {"doubts": ["D3's coefficients for Mo switch near these structures, by a step of about 0.15 eV for each such atom, so HSE06-D3(BJ)'s values are less sure."]}}}, "precursor_on_a_layer_with_one_molecule_missing": {"Mo(110)": {"cell": "1.54 nm², with 144 atoms in the slab and its layer, 2×2 k-points and a cutoff of 540 eV", "not_searched": ["No further reaction was searched, since in the learned potential the precursor reacts freely with the face itself."], "whole_molecule": {"held_by": "bonding of its Mo to the face's Mo, bonding of its O to the face's Mo and bonding of its Mo to an inhibitor's O", "shortest_distances_Å": {"its O to the face's Mo": 2.06, "its Mo to the face's Mo": 2.64}, "height_of_its_Mo_above_the_undisturbed_layer's_highest_heavy_atom_Å": -0.7, "bader_charge_of_the_bound_molecule_e": -1.47, "binding_energy_eV": {"r²SCAN+rVV10": -3.3, "rev-vdW-DF2": -2.8, "optB88-vdW": -2.94, "spread": "0.50 eV (15%)"}, "vibrations": "estimated", "desorption": {"log10_prefactor_per_second_at_400_C": 18.2, "log10_rate_constant_per_second": {"r²SCAN+rVV10": [-12.5, -5.7, -1.3], "rev-vdW-DF2": [-7.8, -2.0, 1.7], "optB88-vdW": [-9.1, -3.0, 0.9], "spread": [4.7, 3.7, 3.0]}}}, "fastest_reaction_by_r²SCAN+rVV10_at_400_C": {"equation": "MoO₂Cl₂ → its products* (Mo–Cl parted)", "doubts": ["Some of these results are doubtful; see the notes after them."], "sort": "the reaction of a pose as DFT relaxed it", "reaction_energy_eV": {"r²SCAN+rVV10": -2.91, "rev-vdW-DF2": -2.22, "optB88-vdW": -2.4, "spread": "0.69 eV (24%)"}, "vibrations": "estimated", "notes_on_the_results": {"doubts": ["No barrier was found on the path to its product. By r²SCAN+rVV10 at 400 °C its product mostly falls back, so its rate rests on the assumed further step, and would be higher if that is quicker.", "That nothing hinders its way from the gas is the learned potential's finding alone."]}}}, "ZrO₂": {"cell": "1.33 nm², with 162 atoms in the slab and its layer, 1×1 k-points and a cutoff of 540 eV", "not_searched": ["The clean face's reaction O–H* + MoO₂Cl₂ → O–MoOCl₂(OH)* wasn't searched here.", "The clean face's reaction MoO₂Cl₂ → MoO₂Cl* + Cl* wasn't searched here."], "whole_molecule": {"held_by": "bonding of its Mo to the face's O, bonding of its Mo to an inhibitor's O, bonding of its Cl to the face's Zr and hydrogen bonding of its Cl to the face's H", "shortest_distances_Å": {"its Cl to the face's Zr": 3.03, "its Mo to an inhibitor's O": 2.51, "its Mo to the face's O": 2.2}, "height_of_its_Mo_above_the_undisturbed_layer's_highest_heavy_atom_Å": -1.4, "bader_charge_of_the_bound_molecule_e": -0.13, "binding_energy_eV": {"r²SCAN+rVV10": -1.39, "rev-vdW-DF2": -1.08, "optB88-vdW": -1.37, "HSE06-D3(BJ)": -1.67, "ωB97M-V": -1.54, "spread": "0.59 eV (42%)"}, "vibrations": "estimated", "desorption": {"log10_prefactor_per_second_at_400_C": 18.7, "log10_rate_constant_per_second": {"r²SCAN+rVV10": [5.9, 8.7, 10.5], "rev-vdW-DF2": [8.9, 11.1, 12.5], "optB88-vdW": [6.1, 8.9, 10.7], "HSE06-D3(BJ)": [3.3, 6.7, 8.9], "ωB97M-V": [4.5, 7.7, 9.7], "spread": [5.6, 4.4, 3.6]}}}, "other_reactions": [{"equation": "[C₅H₇O₂]* + MoO₂Cl₂ → Cl* + [C₅H₇O₂]MoO₂Cl*, where the inhibitor's group is in square brackets", "doubts": ["Some of these results are doubtful; see the notes after them."], "r²SCAN+rVV10": {"reaction_energy_eV": -0.69}, "notes_on_the_results": {"doubts": ["At 400 °C its product mostly falls back.", "The search met a form of the layer that lies 0.16 eV below the one that it was given, and its energies count from that.", "Other bonds changed too, or an inhibitor was pushed up, and the energies include that."]}}], "notes_on_the_results": {"doubts": ["The search met a form of the layer that lies 0.16 eV below the one that it was given, and its energies count from that."]}}}, "comparison": {"about": "These are calculated steps on ideal slabs, and no forecast of whether or where a film grows, even where the methods agree. A rule that we built on such steps called 22 of 50 published cases of selective deposition rightly (44%), where always saying “no selectivity” gets 25. What follows comes from the same states as the rates above. The precursor's uptake is how often an empty site gains it for at least a second. Where the bound molecule stays that long, every collision is assumed to count, less any that a calculated saddle before that state turns back. Otherwise it's the collisions times the chance of its likeliest reaction that leaves its central atom there. It has a range where a product can fall back or carry that atom off, or where the whole molecule, if it ignored its neighbours, would fill most sites but leaves within a second, as the further step that uses that state up takes a second or no time. Where r²SCAN+rVV10 has a by-product leave within that second, its calculated exit is the further step, and gives no range. By our own criterion the inhibitor stays where a lone molecule takes the layer's form within 100 s at 100 Pa, and then can't return to the gas within a second. A form that loses an H to a metal, or an acidic one to a bare metallic nitride's N or a metal's adsorbed O (whose hop to the metal is assumed), stays instead unless it's over 0.2 eV uphill in free energy, with that H adsorbed or gone as H₂ at 0.1 Pa, and always where we lack the H's energy. The layer is then taken to be complete, unless heat removes one of its molecules, or takes one over the top of a scission on a metal (other than a β hydrogen's), within a second, which may only thin it, and the precursor then has no rate. Nor has it where a form that wouldn't last crosses such a top, or loses one of two fragments other than H, sooner than it returns to the gas. Otherwise, where no form stays the surface is taken to be clean, though a few molecules may still break there, and where only another form does, whose layer wasn't calculated, the precursor has no rate. A layer is full by our own cut-off on what a further molecule gains, and a missing molecule's site is as it was before the inhibitor came. Further bonds, cross-links and reactions of a molecule's leftover ligands are left out, and only a few sorts of loss were searched. A form that has given off a by-product is assumed not to return, though on a hydroxylated oxide it might, by taking a neighbouring OH's proton.", "the_inhibitor's_fate": {"Mo(110)": {"note": "These leave out its decomposition, which has no calculated rate.", "r²SCAN+rVV10": ["stays unless it decomposes", "stays unless it decomposes", "stays unless it decomposes"], "rev-vdW-DF2": ["stays unless it decomposes", "stays unless it decomposes", "stays but may not fill its layer"], "optB88-vdW": ["stays unless it decomposes", "stays unless it decomposes", "stays unless it decomposes"]}, "ZrO₂": {"rev-vdW-DF2": ["stays", "stays", "stays"], "optB88-vdW": ["stays", "stays", "stays"], "ωB97M-V": ["stays", "stays", "stays"]}}, "log10_of_the_precursor's_uptake_on_Mo(110)_over_that_on_ZrO₂": {"without the inhibitor": {"r²SCAN+rVV10": [0.0, 0.0, 0.0], "rev-vdW-DF2": [0.0, 0.0, 0.0], "optB88-vdW": [0.0, 0.0, 0.0], "spread": [0.0, 0.0, 0.0]}}, "at_400_C": {"without the inhibitor": "By r²SCAN+rVV10, on Mo(110) the precursor binds by 5.1 eV and stays, and is assumed to be taken up at every collision, which is an upper limit, as any barrier on its way in is left out. On Mo(110) its bound state already has a bond far longer than in the gas, and so is partly reacted. On ZrO₂ the precursor binds by 2.7 eV and stays, and is assumed to be taken up at every collision, which is an upper limit, as any barrier on its way in is left out. On ZrO₂ the face has to rearrange to reach its bound state. Its calculated uptake is within tenfold on the two by all 3 methods. It's over 1 s⁻¹ on both by all 3 methods."}}, "run_times": {"about": "Measured hours of all the calculations that this pair draws on, most of which other records share. A card is a GPU.", "programs": ["dft", "dft", "PET-MAD-S 1.6.0", "simple-dftd3 1.7"], "r²SCAN+rVV10": {"core_hours": 1412.96}, "rev-vdW-DF2": {"core_hours": 151.04}, "optB88-vdW": {"core_hours": 162.26}, "HSE06-D3(BJ)": {"core_hours": 9.12, "card_hours": 0.31}, "ωB97M-V": {"core_hours": 29.92, "card_hours": 0.71}, "searches, and other runs": {"core_hours": 668.48, "card_hours": 0.34}}}